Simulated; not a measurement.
{"formula": "Ti4CuZnC2", "space_group": "P-6m2", "property": "magnetic ground state among collinear orders", "method": {"name": "r²SCAN", "program": "dft", "known_error": "On metals with no moment on V to Ni or in an f shell in our tests, it told rightly whether a magnet has a net moment or is an antiferromagnet in 4 of 7, gave moments to 7 of 18 that have no magnetic order, and made weak magnets' moments several times too large. Its competing phases and elements may have used any of our builds. Put on one zero, their energies agreed within 0.13 meV per atom in nine of ten, but about one magnetic run in fifty ended in another state."}, "notes": ["The moments are spins alone, and a site's is that within a sphere whose radius is about 0.4 of its atom's shortest bond.", "A label such as Ti2 counts that element's sites, in the structure's order.", "The polarisation is averaged over about 0.1 eV."], "caution": "Some of these results are doubtful; see the notes after them.", "structure": {"cell": {"a": 3.028, "c": 13.384}, "sites": [["Ti", "2g", 0, 0, 0.3314], ["Ti", "2h", "1/3", "2/3", 0.1561], ["Cu", "1a", 0, 0, 0], ["Zn", "1d", "1/3", "2/3", 0.5], ["C", "2i", "2/3", "1/3", 0.2453]], "relaxed_in": "r²SCAN", "starting_structure": "a calculated one from the Open Quantum Materials Database"}, "values": {"magnetic_order": "ferromagnetic", "kind_of_order_is_decided_in_this_method": false, "net_moment_μB_per_formula_unit": 0.38, "magnetisation_T": 0.041, "site_moments_μB": {"Ti2": 0.07, "Cu": 0.04}, "spin_polarisation_at_fermi_level_percent": 1, "list_of_orders": [{"order": "parallel spins", "energy_meV_per_magnetic_atom": 0}, {"order": "no moments", "energy_meV_per_magnetic_atom": 1.8}]}, "ground_state": {"method": "r²SCAN", "program": "dft", "energy_above_hull_meV_per_atom": 106}, "notes_on_the_results": {"notes": ["By their coarse meshes of k-points, the list's energies can be several meV off.", "The magnetic order is undecided, since the lowest states are too close to rank with confidence. One of them has no moments, and the values are for another. DFT often gives a metal weak moments that the real one lacks, so this one's may not be real.", "No state is clearly lower than this one, of those found from six collinear starts. The list's distances and energies, per magnetic atom, are from rougher runs with fewer k-points, on the structure relaxed from parallel spins. With the full k-points, and relaxed only where that promised a gain, the best other state lies 0.9 meV per magnetic atom higher. One rougher run, whose opposed spins are slight within the atomic spheres, ended 0.1 meV per magnetic atom above parallel spins, and isn't counted among the other states. The atoms that count as magnetic here are half of the Ti and all of the Cu."]}}